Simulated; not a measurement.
{"formula": "CsAgScCl6", "space_group": "C2", "property": "electric field gradients and quadrupole couplings", "method": {"name": "r²SCAN+rVV10", "program": "dft", "known_error": "In our tests on 74 crystals, none a known magnet or with a U, 83 quadrupole couplings lay typically 10% from the measured ones, but small ones can be far off, and in four salts with nearly degenerate d orbitals Fe's Mössbauer splittings were mostly 1.6 to 3 times too large."}, "notes": ["The gradients are for atoms at rest. Vzz is the tensor's principal value of largest size. A coupling is the size of eQVzz/h, for the isotope's tabulated quadrupole moment Q (Stone, IAEA, INDC(NDS)-0833, 2021). A site's number counts its element's sites in the structure's order.", "The gradients are those of the magnetic state, whose order, uneven filling of the orbitals or slight distortion can give a site a gradient or an asymmetry that the structure's symmetry forbids. Where it makes a site's atoms differ, the largest is given. An NQR line leaves out the hyperfine field of that order, which would split it.", "The remaining notes are on the crystal's structure and ground state.", "Without a U, the gap in r²SCAN+rVV10 of a compound with moments on an open d shell can be several times too narrow.", "r²SCAN+rVV10 can choose the wrong magnetic order, or give one to a crystal that really has none."], "caution": "Some of these results are doubtful; see the notes after them.", "values": {"sites": {"Cs": {"Vzz_1e21_V_per_m2": -6.03, "asymmetry": 0.08, "isotope": "133Cs", "quadrupole_coupling_size_MHz": 0.5, "highest_NQR_line_MHz": 0.107}, "Ag": {"Vzz_1e21_V_per_m2": -9.13, "asymmetry": 0.13}, "Sc": {"Vzz_1e21_V_per_m2": -1.82, "asymmetry": 0.62, "isotope": "45Sc", "quadrupole_coupling_size_MHz": 9.71, "highest_NQR_line_MHz": 1.99}, "Cl1": {"Vzz_1e21_V_per_m2": 11.3, "asymmetry": 0.73, "Vzz_axis": "towards a neighbouring Ag", "isotope": "35Cl", "quadrupole_coupling_size_MHz": 22.3, "highest_NQR_line_MHz": 12.1}, "Cl2": {"Vzz_1e21_V_per_m2": 3.84, "asymmetry": 0.45, "Vzz_axis": "towards a neighbouring Sc", "isotope": "35Cl", "quadrupole_coupling_size_MHz": 7.58, "highest_NQR_line_MHz": 3.91}, "Cl3": {"Vzz_1e21_V_per_m2": 10.8, "asymmetry": 0.93, "Vzz_axis": "towards a neighbouring Ag", "isotope": "35Cl", "quadrupole_coupling_size_MHz": 21.2, "highest_NQR_line_MHz": 12.1}}}, "structure": {"cell": {"a": 6.886, "b": 10.942, "c": 7.696, "beta": 94}, "sites": [["Cs", "2a", 0, 0, 0], ["Ag", "2b", 0, 0.3072, 0.5], ["Sc", "2b", 0, 0.6522, 0.5], ["Cl", "4c", 0.123, 0.4739, 0.6914], ["Cl", "4c", 0.1631, 0.7856, 0.713], ["Cl", "4c", 0.1953, 0.1501, 0.6656]], "relaxed_in": "r²SCAN+rVV10", "starting_structure": "a calculated one from the Alexandria database"}, "ground_state": {"method": "r²SCAN+rVV10", "program": "dft", "energy_above_hull_meV_per_atom": 76, "magnetic_order": "ferromagnetic", "kind_of_order_is_decided_in_this_method": false}, "notes_on_the_results": {"notes": ["By Löwdin's projections, Cl1's p orbital along the axis of Vzz holds 1.70 electrons, and the two across it 1.87 each on average; Cl2's p orbital along the axis of Vzz holds 1.77 electrons, and the two across it 1.87 each on average; Cl3's p orbital along the axis of Vzz holds 1.72 electrons, and the two across it 1.87 each on average. These counts move charge from anions to cations, so they compare only between sites with like neighbours, and to about 0.03 electron. In our tests an imbalance of under 0.2 electron followed the gradient poorly.", "Where the asymmetry is near 1, Vzz's sign and axis say little.", "The remaining notes are on the crystal's structure and ground state.", "The magnetic order is undecided, since the lowest states are too close to rank with confidence.", "The gap depends on the order: in r²SCAN+rVV10 and on the same k-points, another state, with opposed spins and no net moment, has a gap that is 0.05 eV wider."]}, "run_times": {"this_property": ["r²SCAN+rVV10 single point with electric field gradients (9 atoms, 196 k-points, spin-polarised): 48 s on 16 vCPUs (Intel Xeon).", "r²SCAN+rVV10 single point (9 atoms, 196 k-points, spin-polarised): 34 s on 16 vCPUs (Intel Xeon).", "Together these used 22 vCPU-minutes."]}}